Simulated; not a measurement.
{"formula": "Zr3NbSn2C2", "space_group": "P3m1", "property": "relaxed structure and formation energy", "method": {"name": "r²SCAN", "program": "dft", "known_error": "On alloys and other crystals with few anions or none in our tests, it missed measured formation enthalpies by 0.05 eV per atom and volumes by 1.5% on average. Its competing phases and elements may have used any of our builds. Put on one zero, their energies agreed within 0.13 meV per atom in nine of ten, but about one magnetic run in fifty ended in another state."}, "notes": ["A learned potential took the relaxation's first steps, and DFT finished it. No distortion of lower symmetry was looked for, except any that an order of spins or orbitals brings, so the crystal may be unstable against one.", "The values with spin–orbit coupling rest on a further run, with no atom moved. All the others leave it out.", "The hull is built from a list of measured and predicted phases of these elements, in the same method. Most of those were relaxed by a learned potential and then loosely by DFT, which in a few left the potential's cell as it was.", "In our tests the cohesive energies of 22 transition metals missed by 0.4 eV per atom on average, and a compound carries its elements' errors in proportion.", "The states at the Fermi level are averaged over about 0.1 eV.", "A label such as Zr1 counts that element's sites, in the structure's order.", "Our list of phases has no other structure of this formula, so none was compared.", "r²SCAN puts grey tin, the reference for Sn, about 0.1 eV per atom too far below white tin, the metal (against the real difference in Mehl et al., arXiv:2010.07168). So a metal's formation energy can be about 0.1 eV too high for each Sn atom, as our fit to measured intermetallics also finds, with a wide scatter. That changes its energy above the hull only where elemental Sn is a competing phase."], "values": {"formation_energy_eV_per_atom": -0.77, "energy_above_hull_meV_per_atom": 13, "cohesive_energy_eV_per_atom": 6.43, "band_gap_eV": 0.0, "states_at_fermi_level_per_eV_per_atom": 0.47, "unenhanced_sommerfeld_coefficient_mJ_per_K2_per_mol_of_atoms": 1.12, "density_g_per_cm3": 7.48, "volume_Å3_per_atom": 17.44, "magnetic_order": "none", "formation_energy_with_spin_orbit_eV_per_atom": -0.771, "band_gap_with_spin_orbit_eV": 0.0, "states_at_fermi_level_with_spin_orbit_per_eV_per_atom": 0.48, "dimensions_of_bonding": 3, "is_polar": true, "nearest_neighbours_Å": {"Nb–C": 2.24, "Zr–C": 2.3, "Nb–Sn": 2.98, "Zr–Sn": 3.09}, "neighbours": {"Zr1": "3 C at 2.30 Å, 3 Nb at 3.09 Å, 3 Sn at 3.10 Å and 6 Zr at 3.33 Å", "Zr2 and Zr3": "3 C at 2.30 Å, 3 Sn at 3.09 Å and 9 Zr at 3.17 to 3.33 Å", "Nb": "3 C at 2.24 Å, 3 Sn at 2.98 Å, 3 Zr at 3.09 Å and 6 Nb at 3.33 Å", "Sn1": "3 Nb at 2.98 Å, 3 Zr at 3.09 Å and 6 Sn at 3.33 Å [anticuboctahedron]", "Sn2": "6 Zr (3 at 3.09 and 3 at 3.10 Å) and 6 Sn at 3.33 Å [anticuboctahedron]", "C1": "6 Zr at 2.30 Å [CZr₆ octahedron]", "C2": "3 Nb at 2.24 Å and 3 Zr at 2.30 Å [CNb₃Zr₃ octahedron, angles 86 to 96°]"}, "lowest_mixture_of_other_formulas": [{"formula": "Zr4Nb2Sn3C3", "space_group": "C2/c", "share_of_atoms": 0.75, "formation_energy_eV_per_atom": -0.75, "structure_is_from": "OQMD"}, {"formula": "Zr2SnC", "space_group": "P6_3/mmc", "share_of_atoms": 0.25, "formation_energy_eV_per_atom": -0.879, "structure_is_from": "the Materials Project"}], "energy_above_that_mixture_meV_per_atom": 13}, "structure": {"cell": {"a": 3.333, "c": 14.501}, "sites": [["Zr", "1a", 0, 0, 0], ["Zr", "1a", 0, 0, 0.3349], ["Zr", "1b", "1/3", "2/3", 0.5088], ["Nb", "1b", "1/3", "2/3", 0.8333], ["Sn", "1a", 0, 0, 0.676], ["Sn", "1b", "1/3", "2/3", 0.1677], ["C", "1c", "2/3", "1/3", 0.4218], ["C", "1c", "2/3", "1/3", 0.9127]], "relaxed_in": "r²SCAN", "before_relaxation": {"source": "a calculated one from the Open Quantum Materials Database", "space_group": "P3m1", "cell": {"a": 3.338, "c": 14.607}, "sites": [["Zr", "1a", 0, 0, 0], ["Zr", "1a", 0, 0, 0.3342], ["Zr", "1b", "1/3", "2/3", 0.5085], ["Nb", "1b", "1/3", "2/3", 0.8335], ["Sn", "1a", 0, 0, 0.6762], ["Sn", "1b", "1/3", "2/3", 0.1671], ["C", "1c", "2/3", "1/3", 0.4211], ["C", "1c", "2/3", "1/3", 0.9129]]}}, "notes_on_the_results": {"notes": ["Through its 3 C, Zr1 shares edges with 3 Nb, and corners with 6 Zr (Zr–C–Zr 93°) and 3 Nb. Through their 3 C, Zr2 and Zr3 each share edges with 3 Zr, and corners with 9 Zr (Zr–C–Zr 93 to 180°). Through its 3 C, Nb shares edges with 3 Zr, and corners with 3 Zr and 6 Nb (Nb–C–Nb 96°). That count leaves out Sn.", "The formation energy is relative to ω-Zr (lower in r²SCAN than its usual form), bcc Nb, grey Sn and graphite.", "No lower state came from starting with parallel or opposed spins. The first, coarse run had moments, which died in the relaxation."]}, "run_times": {"relaxation_and_ground_state": ["The learned potential PET-MAD, first guess at the structure, which DFT may not use (8 atoms): 13 s on 4 vCPUs (AMD EPYC).", "r²SCAN single point, 7 runs (8 atoms): from 9 s (324 k-points, light settings) to 21 s (900 k-points) on 4 vCPUs (AMD EPYC), summing to 1.8 min.", "r²SCAN single point, 3 runs (16 atoms, spin-polarised, light settings): from 13 s (144 k-points) to 22 s (162 k-points) on 16 vCPUs (AMD EPYC), summing to 52 s.", "r²SCAN relaxation, 2 runs (8 atoms, 288 k-points, spin-polarised, 7 steps): 16 to 26 s each on 16 vCPUs (AMD EPYC).", "r²SCAN single point with band energies (8 atoms, 432 k-points, bands at 182 k-points): 15 s on 16 vCPUs (AMD EPYC).", "r²SCAN single point with density of states (8 atoms, 162 k-points, 1,296-point k-mesh for the density of states): 19 s on 4 vCPUs (AMD EPYC).", "r²SCAN+SOC single point with density of states (8 atoms, 162 k-points, 1,296-point k-mesh for the density of states): 21 s on 16 vCPUs (AMD EPYC).", "Together these used 44 vCPU-minutes."]}}